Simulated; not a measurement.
{"formula": "Sc3IrAg", "space_group": "Cmcm", "property": "Mössbauer parameters", "of": {"nucleus": "193Ir"}, "method": {"name": "r²SCAN", "program": "dft", "known_error": "These runs use the DFT code's usual PAW data, as the ground state did."}, "notes": ["The hyperfine field rests on the calculated magnetic order, leaves out its orbital and dipolar parts, which can be as large, and isn't given as a value. It has hardly been tested at this nucleus, and may be several times off.", "Spin–orbit coupling is left out, which can move the gradients at and beside Ir. In our tests it moved some heavy elements' by next to nothing, and Bi's in Bi₂Se₃ by over half.", "The gradients are those of the magnetic state, whose order, uneven filling of the orbitals or slight distortion can give a site a gradient or an asymmetry that the structure's symmetry forbids.", "The remaining notes are on the crystal's structure and ground state.", "r²SCAN can give a metal moments that are too large, or that the real one lacks, and can choose the wrong order."], "caution": "The crystal's structure or ground state is in some doubt; see the notes after the results.", "structure": {"cell": {"a": 4.708, "b": 17.388, "c": 4.713}, "sites": [["Sc", "4c", 0, 0.0642, 0.25], ["Sc", "4c", 0, 0.25, 0.25], ["Sc", "4c", 0, 0.4354, 0.25], ["Ir", "4c", 0, 0.8433, 0.25], ["Ag", "4c", 0, 0.6558, 0.25]], "relaxed_in": "r²SCAN", "starting_structure": "a calculated one from the Alexandria database"}, "values": {"sites": {"Ir": {"isomer_shift_mm_per_s": 1.93, "quadrupole_splitting_mm_per_s": -0.83, "Vzz_1e21_V_per_m2": -5.39, "asymmetry": 0.06, "Vzz_axis": "along b", "contact_hyperfine_field_T": null}}}, "ground_state": {"method": "r²SCAN", "program": "dft", "energy_above_hull_meV_per_atom": 84, "magnetic_order": "ferromagnetic", "kind_of_order_is_decided_in_this_method": false}, "notes_on_the_results": {"notes": ["The parameters are for atoms at rest. Velocities are for the γ ray of 73 keV. The splitting has the sign of eQVzz, for the ground level's tabulated quadrupole moment Q of +751 mb (Stone, IAEA, INDC(NDS)-0833, 2021).", "At Ir the calculation gives a contact hyperfine field of +3.6 T, counted as positive along the crystal's net spin moment.", "By Löwdin's projections in the DFT code, Ir's d orbitals hold 8.18 electrons, and dxy + dx²−y² − (dxz + dyz)/2 − dz² is 0.00, with z along the axis of Vzz. These counts move charge from anions to cations, so they compare only between sites with like neighbours, and to about 0.03 electron. A positive imbalance makes Vzz more positive, but uneven p orbitals, which aren't counted, often outweigh it.", "The isomer shift is against Ir metal, from the density at the nucleus by a straight line that is fitted to the measured shifts of 7 sites. So few sites make the known error itself unsure, and five of them are complex ions, which we calculated in salts of our own choice.", "The remaining notes are on the crystal's structure and ground state.", "The magnetic order is undecided, since the lowest states are too close to rank with confidence."]}, "run_times": {"this_property": ["r²SCAN single point with electric field gradients (10 atoms, 2,240 k-points, spin-polarised): 1.7 min on 16 vCPUs (Intel Xeon).", "r²SCAN single point with electric field gradients on a coarser k-mesh as a check (10 atoms, 1,080 k-points, spin-polarised): 2.4 min on 16 vCPUs (Intel Xeon).", "r²SCAN single point (10 atoms, 576 k-points, spin-polarised): 82 s on 16 vCPUs (Intel Xeon).", "Together these used 87 vCPU-minutes."]}}